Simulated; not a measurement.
{"formula": "PbHSe", "space_group": "P2_1/c", "property": "band gap", "method": {"name": "HSE06, without phonons or spin–orbit coupling, but for the values that name the coupling", "program": "dft", "known_error": "In our tests on 56 compounds of Tl, Pb or Bi, HSE06 without spin–orbit coupling missed the measured gap by 0.5 eV on average, and was usually too wide."}, "notes": ["HSE06's band edges were sought on its k-mesh, at points where the ground state's bands lie at or near their edges, and where its own levels pointed to a narrower gap. So a place that symmetry doesn't fix is usually taken from those bands, and is only rough.", "The change that spin–orbit coupling makes to the gap is from HSE06 made self-consistent with it.", "In our tests on 16 gaps under 4 eV, HSE06 with the coupling was 0.2 eV narrower than measured on average, and it can be 1 eV narrower in an ionic crystal.", "Coordinates of k are in the reciprocal axes of the conventional cell."], "structure": {"cell": {"a": 8.574, "b": 4.354, "c": 8.711, "beta": 90.17}, "sites": [["Pb", "4e", 0.1662, 0.2488, 0.3748], ["H", "4e", 0.4685, 0.5422, 0.5211], ["Se", "4e", 0.1598, 0.7495, 0.1251]], "relaxed_in": "r²SCAN+rVV10", "starting_structure": "a calculated one from the Alexandria database"}, "values": {"band_gap_eV": 1.82, "gap_type": "direct", "valence_top_at": "near k = (0.31, 0, 0.15)", "conduction_bottom_at": "near k = (0.31, 0, 0.15)", "least_direct_gap_eV": 1.82, "band_gap_with_spin_orbit_eV": 1.35, "least_direct_gap_with_spin_orbit_eV": 1.35}, "ground_state": {"method": "r²SCAN+rVV10", "program": "dft", "energy_above_hull_meV_per_atom": 85, "band_gap_eV": 1.58, "band_gap_with_spin_orbit_eV": 1.12, "magnetic_order": "none"}, "run_times": {"this_property": ["HSE06 single point with band energies, 2 runs (12 atoms): 17 s (12 k-points, bands at 4 k-points) and 33 s (36 k-points, bands at 8 k-points) on 16 vCPUs (Intel Xeon).", "HSE06+SOC single point with band energies (12 atoms, 12 k-points, bands at 4 k-points): 2.1 min on 16 vCPUs (Intel Xeon).", "Together these used 46 vCPU-minutes."]}}